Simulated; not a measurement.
{"formula": "BaCe2CoS5", "space_group": "I4/mcm", "property": "band gap and magnetic moments under pressure", "method": {"name": "r²SCAN, from cells of slightly less and more volume with the shape and atoms relaxed, at 0 K", "program": "dft", "known_error": "In our tests of r²SCAN on nine mostly stiff crystals without moments, the gap's dE/d ln V was on average 1.0 eV from the measured one and its dE/dP 7 meV per GPa, though a soft crystal's error per GPa can be many times that, and those tests say nothing of a magnet's slopes."}, "notes": ["The remaining notes are on the crystal's structure and ground state.", "r²SCAN leaves the 4f electron of trivalent Ce at the Fermi level, which can make an insulator a metal. A partly filled 4f shell has several states in r²SCAN, and a calculation can end in one that is up to 0.1 eV per atom above the lowest.", "Beside the open 4f shell of trivalent Ce, Eu or Yb, the gap in r²SCAN usually opens at the 4f levels, and was 4 to 8 times too narrow in our tests on five oxides.", "r²SCAN can choose the wrong magnetic order, or give one to a crystal that really has none."], "caution": "Some of these results are doubtful; see the notes after them.", "values": {"gap_slope_with_pressure_meV_per_GPa": null, "gap_slope_with_log_volume_eV": null, "least_direct_gap_slope_with_log_volume_eV": null, "log_moment_slope_with_log_volume": 0.88, "hydrostatic_bulk_modulus_GPa": 55.2}, "structure": {"cell": {"a": 7.897, "c": 13.536}, "sites": [["Ba", "4a", 0, 0, 0.25], ["Ce", "8h", 0.163, 0.663, 0], ["Co", "4b", 0, 0.5, 0.25], ["S", "4c", 0, 0, 0], ["S", "16l", 0.147, 0.647, 0.3639]], "relaxed_in": "r²SCAN", "starting_structure": "a measured one from the Crystallography Open Database"}, "ground_state": {"method": "r²SCAN", "program": "dft", "energy_above_hull_meV_per_atom": 0, "band_gap_eV": 0.29, "magnetic_order": "antiferromagnetic", "kind_of_order_is_decided_in_this_method": false}, "notes_on_the_results": {"notes": ["With 1% less and more volume (steps of 0.01 in ln V), and the shape and atoms relaxed, in the same magnetic order, the pressure changes by +0.57 and −0.53 GPa, which is a bulk modulus of 55.2 GPa. Each 1% of volume changes a by 0.33% and c by 0.33%.", "The r²SCAN gap changes by −8 meV when squeezed and by +3 meV when stretched. Those make no single slope. The squeezed side alone gives a dE/d ln V of 0.83 eV and the stretched side 0.27, and neither counts as a result.", "The least direct gap changes by −8 meV when squeezed and by +3 meV when stretched. Those make no single slope. The squeezed side alone gives a dE/d ln V of 0.83 eV and the stretched side 0.27, and neither counts as a result.", "The integral of the spin density's size, which is 0.55 μB per atom, changes by −0.82% when squeezed and by +0.94% when stretched, so d ln m/d ln V is 0.88.", "Its elastic constants didn't settle whether the structure is mechanically stable, and these results are for it with its symmetry kept.", "The remaining notes are on the crystal's structure and ground state.", "The magnetic order is undecided, since the lowest states are too close to rank with confidence.", "In its magnetic order, a distortion shifts atoms by up to 0.02 Å, which is averaged out in the structure that is given."]}, "run_times": {"this_property": ["r²SCAN relaxation in a fixed cell, with its SCF unconverged, 9 runs (36 atoms, 60 k-points, spin-polarised): 4.2 to 6.8 min each on 16 vCPUs (AMD EPYC), summing to 51 min.", "r²SCAN relaxation in a fixed cell, 9 runs (36 atoms, 60 k-points, spin-polarised): from 16 min (1 step) to 71 min (7 steps) on 32 vCPUs (AMD EPYC), summing to 5.5 h.", "r²SCAN single point with band energies, with its SCF unconverged (36 atoms, 60 k-points, bands at 46 k-points, spin-polarised): 13 min on 16 vCPUs (AMD EPYC).", "r²SCAN single point with band energies (36 atoms, 60 k-points, bands at 46 k-points, spin-polarised): 14 min on 32 vCPUs (AMD EPYC).", "r²SCAN single point with band energies, 3 runs (36 atoms, 60 k-points, bands at 46 k-points, spin-polarised): 18 to 26 min each on 16 vCPUs (AMD EPYC), summing to 69 min.", "Together these used 220 vCPU-hours."]}}